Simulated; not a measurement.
{"formula": "MnRhP", "space_group": "P-62m", "property": "phonon spectrum", "method": {"name": "harmonic phonons by finite displacements in r²SCAN", "program": "The DFT code for the forces and phonopy 4.13 for the interpolation, with our own scripts for the force constants and sums", "known_error": "In our tests on crystals that r²SCAN makes magnetic metals, the highest optical frequency at Γ, without any longitudinal shift, was typically 4% from the measured one and at worst 19% (12 crystals), but it gave a stable ferromagnet (hcp Co) a large imaginary mode in two programs."}, "notes": ["The force constants are from frozen waves at 4 distinct wavevectors, on a superlattice that is at least 12 Å across.", "The k-mesh stands for a supercell 43 Å across, and not the 48 or more that we aim at in a metal, to keep within our limits on one calculation's memory and time.", "In its magnetic state the force constants repeat in a cell 2 times the primitive one, in which modes are counted.", "The electrons are smeared by 0.15 eV, which weakens any anomaly that comes from the Fermi surface.", "The modes are counted in a larger cell than the crystal's primitive one, and each wave holds several of the crystal's own. So Γ, the zone's boundary and a wave that doubles the cell are here the larger cell's, and no frequency counts as the crystal's value at one of those.", "The sums over the modes are given whether or not the crystal survives to each temperature, and leave out anharmonicity, thermal expansion, the electrons' part and the spins' part.", "The k-points can move a metal's low modes far: in our tests a denser mesh raised one by half in one metal, and made a large imaginary one real in another.", "An instability that the Fermi surface causes between the calculated wavevectors could be missed, as could a weak one to a uniform strain.", "The Debye temperature is that of a Debye spectrum with the same mean frequency, and can lie far from the usual one, which rests on the sound waves.", "Wavevectors q are in the reciprocal axes of the conventional cell.", "The remaining notes are on the crystal's structure and ground state.", "A real form can lie above another if it is made at high pressure or temperature. DFT can also misrank two forms, as r²SCAN puts rutile above anatase, and hcp Co above bcc.", "r²SCAN can give a metal moments that are too large, or that the real one lacks, and can choose the wrong order.", "r²SCAN's large moments on Mn made several metals' volumes over 5% too large in our tests."], "caution": "The crystal's structure or ground state is in some doubt; see the notes after the results.", "values": {"has_imaginary_modes": false, "highest_frequency_cm-1": 410, "dispersion_in_the_larger_cell_cm-1": {"(ζ, 0, 0)": {"ζ = 0": [0, 0, 0, 94, 94, 97, 97, 103, 103, 118, 118, 120, 132, 132, 133, 133, 136, 148, 159, 163, 168, 169, 169, 177, 183, 185, 185, 190, 190, 192, 193, 193, 197, 198, 198, 223, 238, 253, 264, 276, 280, 280, 296, 296, 342, 351, 351, 359, 359, 372, 372, 383, 383, 401], "ζ = 1/4*": [45, 47, 88, 92, 95, 97, 101, 103, 110, 112, 120, 121, 123, 127, 133, 133, 136, 150, 151, 158, 159, 164, 173, 176, 178, 178, 181, 185, 192, 192, 195, 199, 206, 210, 214, 218, 229, 249, 264, 274, 282, 286, 296, 300, 342, 348, 351, 357, 360, 369, 372, 377, 382, 403], "ζ = 1/2": [74, 81, 83, 86, 92, 95, 103, 110, 116, 118, 118, 123, 131, 133, 134, 137, 138, 144, 149, 158, 158, 159, 162, 167, 171, 179, 181, 182, 191, 194, 198, 206, 210, 211, 218, 221, 227, 242, 266, 272, 283, 291, 295, 303, 342, 345, 351, 356, 361, 363, 368, 372, 381, 407]}, "(ζ, ζ, 0)": {"ζ = 0": [0, 0, 0, 94, 94, 97, 97, 103, 103, 118, 118, 120, 132, 132, 133, 133, 136, 148, 159, 163, 168, 169, 169, 177, 183, 185, 185, 190, 190, 192, 193, 193, 197, 198, 198, 223, 238, 253, 264, 276, 280, 280, 296, 296, 342, 351, 351, 359, 359, 372, 372, 383, 383, 401], "ζ = 1/3*": [79, 79, 86, 96, 98, 98, 103, 103, 110, 117, 125, 127, 127, 133, 136, 136, 138, 138, 149, 153, 153, 162, 162, 173, 173, 180, 180, 186, 192, 192, 198, 201, 210, 216, 216, 220, 234, 234, 269, 269, 288, 288, 299, 299, 341, 342, 354, 361, 361, 367, 367, 368, 373, 410], "ζ = 1/2": [74, 81, 83, 86, 92, 95, 103, 110, 116, 118, 118, 123, 131, 133, 134, 137, 138, 144, 149, 158, 158, 159, 162, 167, 171, 179, 181, 182, 191, 194, 198, 206, 210, 211, 218, 221, 227, 242, 266, 272, 283, 291, 295, 303, 342, 345, 351, 356, 361, 363, 368, 372, 381, 407]}, "(0, 0, ζ)": {"ζ = 0": [0, 0, 0, 94, 94, 97, 97, 103, 103, 118, 118, 120, 132, 132, 133, 133, 136, 148, 159, 163, 168, 169, 169, 177, 183, 185, 185, 190, 190, 192, 193, 193, 197, 198, 198, 223, 238, 253, 264, 276, 280, 280, 296, 296, 342, 351, 351, 359, 359, 372, 372, 383, 383, 401], "ζ = 1/8*": [35, 35, 63, 89, 89, 93, 93, 100, 100, 121, 124, 124, 133, 133, 133, 133, 133, 148, 153, 162, 169, 169, 174, 176, 183, 186, 186, 188, 190, 190, 192, 192, 196, 196, 210, 223, 233, 255, 265, 267, 282, 282, 294, 294, 353, 353, 354, 360, 360, 371, 371, 382, 382, 395], "ζ = 1/4": [66, 66, 67, 67, 92, 92, 99, 99, 114, 115, 126, 127, 130, 130, 133, 133, 134, 134, 160, 164, 167, 169, 169, 174, 184, 187, 187, 190, 191, 191, 193, 193, 194, 194, 224, 227, 232, 249, 258, 264, 284, 284, 290, 290, 355, 355, 361, 361, 370, 370, 377, 378, 379, 379]}}, "density_of_states": {"bin_width_cm-1": 25, "percent_of_modes": [0, 0, 2, 10, 9, 13, 10, 14, 9, 3, 4, 7, 0, 2, 12, 3, 1]}, "mean_frequency_cm-1": 206, "mean_frequency_by_element_cm-1": {"Mn": 169, "Rh": 151, "P": 299}, "debye_temperature_of_the_mean_frequency_K": 396, "widest_gap_cm-1": 38, "branch_groups": [{"branches": 44, "range_cm-1": [0, 303], "kinetic_energy_percent": {"Mn": 41, "Rh": 39, "P": 21}}, {"branches": 10, "range_cm-1": [341, 410], "kinetic_energy_percent": {"P": 89}}], "zero_point_energy_meV_per_atom": 38.4, "vibrational_free_energy_meV_per_atom": {"50 K": 38, "100 K": 35, "200 K": 20, "298 K": -5, "600 K": -124, "1000 K": -341}, "vibrational_entropy_J_per_K_mol_atoms": {"50 K": 2.1, "100 K": 8.4, "200 K": 20.3, "298 K": 29.0, "600 K": 45.5, "1000 K": 58.1}, "isochoric_heat_capacity_J_per_K_mol_atoms": {"50 K": 5.2, "100 K": 13.4, "200 K": 20.4, "298 K": 22.7, "600 K": 24.3, "1000 K": 24.7}, "isochoric_specific_heat_at_298_K_J_per_g_K": 0.36, "mean_on_site_force_constant_N_per_m": {"Mn": 101, "Rh": 166, "P": 176}, "rms_displacement_along_one_axis_at_298_K_Å": {"Mn": 0.083, "Rh": 0.072, "P": 0.071}, "rms_displacement_along_one_axis_at_0_K_Å": {"Mn": 0.045, "Rh": 0.036, "P": 0.046}, "rms_displacement_by_axis_at_298_K_Å": {"Mn": {"c": 0.074, "perpendicular to c": 0.087}, "Rh": {"c": 0.082, "perpendicular to c": 0.066}, "P": {"c": 0.074, "perpendicular to c": 0.069}}}, "structure": {"cell": {"a": 6.233, "c": 3.594}, "sites": [["Mn", "3f", 0.4075, 0, 0], ["Rh", "3g", 0.7392, 0, 0.5], ["P", "1a", 0, 0, 0], ["P", "2d", "1/3", "2/3", 0.5]], "relaxed_in": "r²SCAN", "starting_structure": "a calculated one from the Materials Project"}, "ground_state": {"method": "r²SCAN", "program": "dft", "energy_above_hull_meV_per_atom": 7, "magnetic_order": "antiferromagnetic"}, "notes_on_the_results": {"notes": ["At Γ the optical modes are at 94 (×2), 97 (×2), 103 (×2), 118 (×2), 120, 132 (×2), 133 (×2), 136, 148, 159, 163, 168, 169 (×2), 177, 183, 185 (×2), 190 (×2), 192, 193 (×2), 197, 198 (×2), 223, 238, 253, 264, 276, 280 (×2), 296 (×2), 342, 351 (×2), 359 (×2), 372 (×2), 383 (×2) and 401 cm⁻¹.", "On the zone's boundary, where a wave doubles the cell, the lowest mode at each point is 66 cm⁻¹ at q = (0, 0, 1/4), 74 cm⁻¹ at q = (1/2, 0, 0) and 89 cm⁻¹ at q = (1/2, 0, 1/4). The softest has 68% of its kinetic energy on Rh, 18% on Mn and 13% on P, and moves the atoms mostly perpendicular to c. Rh moves furthest.", "The forces are those of its calculated antiferromagnetic order at 0 K.", "The dispersion's lines are in the reciprocal axes of the conventional cell, and run from Γ up to the wave that doubles the cell in which modes are counted, so each point also has the modes that are folded onto it. A point with * is interpolated, which is least sure for the lowest branches, and can make a real mode imaginary.", "The remaining notes are on the crystal's structure and ground state.", "The crystal lies 7 meV per atom above another structure of this formula, one built by analogy with a form of MnCoP, in space group Pnma.", "In its magnetic order, a distortion shifts atoms by up to 0.02 Å, which is averaged out in the structure that is given."]}, "run_times": {"this_property": ["r²SCAN single point, 54 runs (spin-polarised): from 79 s to 9.4 min (both of those: 36 atoms, 144 k-points) on 16 vCPUs (AMD EPYC), summing to 5.1 h.", "phonopy, phonon spectrum and thermal properties from given force constants (18 atoms): 2 s on 4 vCPUs (AMD EPYC).", "phonopy, phonon density of states from given force constants (18 atoms): 2 s on 4 vCPUs (AMD EPYC).", "phonopy, phonon dispersion from given force constants (18 atoms): 2 s on 4 vCPUs (AMD EPYC).", "Together these used 82 vCPU-hours."]}}